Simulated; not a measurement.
{"series": "Ions by the loss of Me from GeMe₃₋ₙ(NH2)ₙ, in the gas", "what_changes": "the number of Me ligands that NH2 replaces, n", "about": "These values are gathered from the members' own records, and the series may have further members that aren't given here. A pair of members is compared in the methods that have both. The methods disagree on it if two put it in opposite orders, each by more than any stated margin, and it's otherwise too close to tell if one is within that margin. Signs are counted likewise. A percentage is null where the mean size is within the margin. Agreement between methods doesn't show that they're right.", "quantities": [{"quantity": "the threshold at 0 K of dissociative attachment, with the electron on what is lost, in eV", "methods_and_checks": ["A threshold is the least energy that an electron has to bring for the parts at rest, with no barrier or resonance calculated, and a negative one means that the step gives out energy. Single points in PySCF, in a triple-zeta basis with diffuse functions (quadruple zeta for CCSD(T)), on ωB97X-D3(BJ) structures, with a shared spin–orbit shift and, unless the value is vertical, zero-point energy. A member may never have been made. Each ion has the lowest form that any start reached. Other isomers weren't searched for, and may lie lower. Thresholds of attachment aren't checked against measurements."], "members": [{"member": "e⁻ + GeMe3 → GeMe2 + CH3⁻", "note": "GeMe2 keeps 1 imaginary mode, of up to 65i cm⁻¹, which pushing the atoms that way didn't remove.", "ωB97M-V": 1.95, "PBE0-D3(BJ)": 2.2, "r²SCAN-D4": 2.19, "B2GP-PLYP-D3(BJ)": 2.1, "CCSD(T)": 2.0}, {"member": "e⁻ + GeMe2(NH2) → GeMe(NH2) + CH3⁻", "ωB97M-V": 1.38, "PBE0-D3(BJ)": 1.62, "r²SCAN-D4": 1.59, "B2GP-PLYP-D3(BJ)": 1.51, "CCSD(T)": 1.41}, {"member": "e⁻ + GeMe(NH2)2 → Ge(NH2)2 + CH3⁻", "ωB97M-V": 0.92, "PBE0-D3(BJ)": 1.17, "r²SCAN-D4": 1.14, "B2GP-PLYP-D3(BJ)": 1.04, "CCSD(T)": 0.95}], "agreement": {"margin": 0.05, "all methods": {"on_each_member's_sign": {"agree": 3, "disagree": 0}, "on_each_pair's_order": {"agree": 3, "disagree": 0}}, "PBE0-D3(BJ) against ωB97M-V": {"on_each_member's_sign": {"agree": 3, "disagree": 0}, "on_each_pair's_order": {"agree": 3, "disagree": 0}, "mean_difference": 0.247, "mean_absolute_difference_as_percent_of_the_mean_size": 17.4, "mean_absolute_difference_in_changes_between_members_as_percent_of_their_mean_size": 1.0}, "r²SCAN-D4 against ωB97M-V": {"on_each_member's_sign": {"agree": 3, "disagree": 0}, "on_each_pair's_order": {"agree": 3, "disagree": 0}, "mean_difference": 0.223, "mean_absolute_difference_as_percent_of_the_mean_size": 15.8, "mean_absolute_difference_in_changes_between_members_as_percent_of_their_mean_size": 2.9}, "B2GP-PLYP-D3(BJ) against ωB97M-V": {"on_each_member's_sign": {"agree": 3, "disagree": 0}, "on_each_pair's_order": {"agree": 3, "disagree": 0}, "mean_difference": 0.133, "mean_absolute_difference_as_percent_of_the_mean_size": 9.4, "mean_absolute_difference_in_changes_between_members_as_percent_of_their_mean_size": 2.9}, "CCSD(T) against ωB97M-V": {"on_each_member's_sign": {"agree": 3, "disagree": 0}, "on_each_pair's_order": {"agree": 3, "disagree": 0}, "mean_difference": 0.0367, "mean_absolute_difference_as_percent_of_the_mean_size": 2.6, "mean_absolute_difference_in_changes_between_members_as_percent_of_their_mean_size": 1.9}}}, {"quantity": "the threshold at 0 K of dissociative ionisation, in eV", "methods_and_checks": ["A threshold is the least energy that an electron has to bring for the parts at rest, with no barrier or resonance calculated, and a negative one means that the step gives out energy. Single points in PySCF, in a triple-zeta basis with diffuse functions (quadruple zeta for CCSD(T)), on ωB97X-D3(BJ) structures, with a shared spin–orbit shift and, unless the value is vertical, zero-point energy. A member may never have been made. Each ion has the lowest form that any start reached. Other isomers weren't searched for, and may lie lower. The check that follows covers only the members that are marked as within it. On 16 measured thresholds of dissociative ionisation (of halomethanes, three hydrides and three carbonyls), ωB97M-V is off by a mean of 0.25 eV (2.1%), which passes the limit of 3% that was set beforehand, as do its trends."], "members": [{"member": "e⁻ + GeMe3 → GeMe2⁺ + CH3 + 2 e⁻", "ωB97M-V": 9.85, "PBE0-D3(BJ)": 9.86, "r²SCAN-D4": 9.78, "B2GP-PLYP-D3(BJ)": 9.85, "CCSD(T)": 10.01}, {"member": "e⁻ + GeMe2(NH2) → GeMe(NH2)⁺ + CH3 + 2 e⁻", "ωB97M-V": 9.6, "PBE0-D3(BJ)": 9.6, "r²SCAN-D4": 9.5, "B2GP-PLYP-D3(BJ)": 9.57, "CCSD(T)": 9.69}, {"member": "e⁻ + GeMe(NH2)2 → Ge(NH2)2⁺ + CH3 + 2 e⁻", "ωB97M-V": 9.66, "PBE0-D3(BJ)": 9.64, "r²SCAN-D4": 9.51, "B2GP-PLYP-D3(BJ)": 9.64, "CCSD(T)": 9.74}], "agreement": {"margin": 0.05, "all methods": {"on_each_member's_sign": {"agree": 3, "disagree": 0}, "on_each_pair's_order": {"agree": 2, "disagree": 0, "too_close_to_tell": 1}}, "PBE0-D3(BJ) against ωB97M-V": {"on_each_member's_sign": {"agree": 3, "disagree": 0}, "on_each_pair's_order": {"agree": 2, "disagree": 0, "too_close_to_tell": 1}, "mean_difference": -0.00333, "mean_absolute_difference_as_percent_of_the_mean_size": 0.1, "mean_absolute_difference_in_changes_between_members_as_percent_of_their_mean_size": 12.0}, "r²SCAN-D4 against ωB97M-V": {"on_each_member's_sign": {"agree": 3, "disagree": 0}, "on_each_pair's_order": {"agree": 2, "disagree": 0, "too_close_to_tell": 1}, "mean_difference": -0.107, "mean_absolute_difference_as_percent_of_the_mean_size": 1.1, "mean_absolute_difference_in_changes_between_members_as_percent_of_their_mean_size": 32.0}, "B2GP-PLYP-D3(BJ) against ωB97M-V": {"on_each_member's_sign": {"agree": 3, "disagree": 0}, "on_each_pair's_order": {"agree": 3, "disagree": 0}, "mean_difference": -0.0167, "mean_absolute_difference_as_percent_of_the_mean_size": 0.2, "mean_absolute_difference_in_changes_between_members_as_percent_of_their_mean_size": 12.0}, "CCSD(T) against ωB97M-V": {"on_each_member's_sign": {"agree": 3, "disagree": 0}, "on_each_pair's_order": {"agree": 2, "disagree": 0, "too_close_to_tell": 1}, "mean_difference": 0.11, "mean_absolute_difference_as_percent_of_the_mean_size": 1.1, "mean_absolute_difference_in_changes_between_members_as_percent_of_their_mean_size": 32.0}}}, {"quantity": "the threshold at 0 K of dissociative attachment, with the electron on what remains, in eV", "methods_and_checks": ["A threshold is the least energy that an electron has to bring for the parts at rest, with no barrier or resonance calculated, and a negative one means that the step gives out energy. Single points in PySCF, in a triple-zeta basis with diffuse functions (quadruple zeta for CCSD(T)), on ωB97X-D3(BJ) structures, with a shared spin–orbit shift and, unless the value is vertical, zero-point energy. A member may never have been made. Each ion has the lowest form that any start reached. Other isomers weren't searched for, and may lie lower. Thresholds of attachment aren't checked against measurements."], "members": [{"member": "e⁻ + GeMe3 → GeMe2⁻ + CH3", "ωB97M-V": 1.54, "PBE0-D3(BJ)": 1.55, "r²SCAN-D4": 1.37, "B2GP-PLYP-D3(BJ)": 1.55, "CCSD(T)": 1.52}, {"member": "e⁻ + GeMe2(NH2) → GeMe(NH2)⁻ + CH3", "ωB97M-V": 1.53, "PBE0-D3(BJ)": 1.53, "r²SCAN-D4": 1.37, "B2GP-PLYP-D3(BJ)": 1.54, "CCSD(T)": 1.49}], "agreement": {"margin": 0.05, "all methods": {"on_each_member's_sign": {"agree": 2, "disagree": 0}, "on_each_pair's_order": {"agree": 0, "disagree": 0, "too_close_to_tell": 1}}, "PBE0-D3(BJ) against ωB97M-V": {"on_each_member's_sign": {"agree": 2, "disagree": 0}, "on_each_pair's_order": {"agree": 0, "disagree": 0, "too_close_to_tell": 1}, "mean_difference": 0.005, "mean_absolute_difference_as_percent_of_the_mean_size": 0.3, "mean_absolute_difference_in_changes_between_members_as_percent_of_their_mean_size": null}, "r²SCAN-D4 against ωB97M-V": {"on_each_member's_sign": {"agree": 2, "disagree": 0}, "on_each_pair's_order": {"agree": 0, "disagree": 0, "too_close_to_tell": 1}, "mean_difference": -0.165, "mean_absolute_difference_as_percent_of_the_mean_size": 10.7, "mean_absolute_difference_in_changes_between_members_as_percent_of_their_mean_size": null}, "B2GP-PLYP-D3(BJ) against ωB97M-V": {"on_each_member's_sign": {"agree": 2, "disagree": 0}, "on_each_pair's_order": {"agree": 0, "disagree": 0, "too_close_to_tell": 1}, "mean_difference": 0.01, "mean_absolute_difference_as_percent_of_the_mean_size": 0.7, "mean_absolute_difference_in_changes_between_members_as_percent_of_their_mean_size": null}, "CCSD(T) against ωB97M-V": {"on_each_member's_sign": {"agree": 2, "disagree": 0}, "on_each_pair's_order": {"agree": 0, "disagree": 0, "too_close_to_tell": 1}, "mean_difference": -0.03, "mean_absolute_difference_as_percent_of_the_mean_size": 2.0, "mean_absolute_difference_in_changes_between_members_as_percent_of_their_mean_size": null}}}]}